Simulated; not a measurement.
{"formula": "KIn5Br6", "space_group": "C2/m", "property": "band gap", "method": {"name": "HSE06, without phonons or spin–orbit coupling, but for the values that name the coupling", "program": "dft", "known_error": "In our tests on 31 oxides and halides of Zn, Cd, Ga, In, Ge, Sn or Sb, HSE06's gap was nearly always narrower than the measured one, by 0.55 eV on average."}, "notes": ["Coordinates of k are in the reciprocal axes of the conventional cell."], "values": {"band_gap_eV": 2.16, "gap_type": "indirect, but nearly direct", "valence_top_at": "zone-boundary point k = (0, 1, 0)", "conduction_bottom_at": "zone-boundary point k = (0.5, 0.5, −0.5)", "least_direct_gap_eV": 2.17, "least_direct_gap_at": "zone-boundary point k = (0.5, 0.5, −0.5)", "band_gap_with_spin_orbit_eV": 2.13}, "structure": {"cell": {"a": 8.04, "b": 13.86, "c": 8.029, "beta": 109.26}, "sites": [["K", "2a", 0, 0, 0], ["In", "2d", 0, 0.5, 0.5], ["In", "4g", 0, 0.3334, 0], ["In", "4h", 0, 0.1667, 0.5], ["Br", "4i", 0.2418, 0, 0.7455], ["Br", "8j", 0.2447, 0.1647, 0.244]], "relaxed_in": "r²SCAN+rVV10", "starting_structure": "a calculated one from the Alexandria database"}, "ground_state": {"method": "r²SCAN+rVV10", "program": "dft", "energy_above_hull_meV_per_atom": 65, "band_gap_eV": 1.74, "magnetic_order": "none"}, "notes_on_the_results": {"notes": ["The gap with spin–orbit coupling is HSE06's, less the 0.03 eV that the coupling takes from the gap in r²SCAN on this structure."]}, "run_times": {"this_property": ["HSE06 single point with band energies (12 atoms, 3×3×3 k-mesh, bands at 4 k-points): 27 s on 16 vCPUs (Intel Xeon).", "r²SCAN single point, 2 runs (12 atoms): 12 s (3×3×3 k-mesh) and 28 s (96 k-points) on 4 vCPUs (Intel Xeon).", "r²SCAN single point with band energies, 2 runs (12 atoms, 3×3×3 k-mesh): 8 s (bands at 37 k-points) and 24 s (bands at 75 k-points) on 16 vCPUs (Intel Xeon).", "r²SCAN+SOC single point with band energies (12 atoms, 3×3×3 k-mesh, with a search for the band edges over many further k-points): 19 s on 16 vCPUs (Intel Xeon).", "Together these used 23 vCPU-minutes.", "Of these, the runs added for a study of the band edges with spin–orbit coupling (methods run: r²SCAN, r²SCAN+SOC) used 16 vCPU-minutes.", "A calculation may also rest on runs that weren't added for it."]}}